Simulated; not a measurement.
{"formula": "LaSc2Zn", "space_group": "P4/mmm", "property": "magnetic ground state among collinear orders", "method": {"name": "r²SCAN", "program": "dft", "known_error": "On metals with no moment on V to Ni or in an f shell in our tests, it told rightly whether a magnet has a net moment or is an antiferromagnet in 4 of 7, gave moments to 7 of 18 that have no magnetic order, and made weak magnets' moments several times too large. Its competing phases and elements may have used any of our builds. Put on one zero, their energies agreed within 0.13 meV per atom in nine of ten, but about one magnetic run in fifty ended in another state."}, "notes": ["The moments are spins alone, and a site's is that within a sphere whose radius is about 0.4 of its atom's shortest bond.", "r²SCAN can give a metal moments that are too large, or that the real one lacks, and can choose the wrong order."], "caution": "Some of these results are doubtful; see the notes after them.", "structure": {"cell": {"a": 3.438, "c": 8.256}, "sites": [["La", "1a", 0, 0, 0], ["Sc", "2h", 0.5, 0.5, 0.306], ["Zn", "1b", 0, 0, 0.5]], "relaxed_in": "r²SCAN", "starting_structure": "a calculated one from the Alexandria database"}, "values": {"magnetic_order": "antiferromagnetic", "kind_of_order_is_decided_in_this_method": true, "net_moment_μB_per_formula_unit": 0.0, "site_moments_μB": {"Sc": [0.4, -0.4], "Zn": [0.03, -0.03]}, "list_of_orders": [{"order": "the ground state's order (spins opposed in none of the Sc–Sc pairs at 3.20 Å, none at 3.44 Å and all at 5.05 Å)", "energy_meV_per_magnetic_atom": -42}, {"order": "spins opposed in none of the Sc–Sc pairs at 3.20 Å, half at 3.44 Å and none at 5.05 Å (0.2 μB on Sc)", "energy_meV_per_magnetic_atom": -12.8}, {"order": "spins opposed in all of the Sc–Sc pairs at 3.20 Å, none at 3.44 Å and all at 5.05 Å (0.3 μB on Sc)", "energy_meV_per_magnetic_atom": -11.1}, {"order": "no moments", "energy_meV_per_magnetic_atom": 0}]}, "ground_state": {"method": "r²SCAN", "program": "dft", "energy_above_hull_meV_per_atom": 68}, "notes_on_the_results": {"notes": ["By their coarse meshes of k-points, the list's energies can be several meV off.", "Spins are parallel out to 4.86 Å, and opposed in all of the Sc–Sc pairs at 5.05 Å and in none at 5.82 Å. The spins form (001) layers 3.2 to 5.1 Å apart, two up and two down.", "This is the lowest state found from 20 collinear starts. The list's distances and energies, per Sc, are from rougher runs with fewer k-points, on one structure close to the final one. With the two compared states relaxed and with the full k-points, this state lies 26 meV per Sc below the state without moments."]}}